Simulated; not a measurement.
{"formula": "Ba3Al2Si2", "space_group": "Immm", "property": "orbital make-up of the electronic states", "method": {"name": "r²SCAN, with Löwdin's projections of the states", "program": "our DFT code", "known_error": "In our tests on 61 crystals, our DFT code and VASP agreed within 0.05 eV on a centre and 1 point on a share nine times in ten, but another choice of orbitals often changes a share by 10 to 60% of itself, and typically moves a centre by 0.1 eV, or by 0.3 for an early metal's d and 0.7 for a metal's p."}, "notes": ["Our DFT code projects the states on free atoms' orbitals, made orthogonal by Löwdin's method, and our own script averages over energy, so counts and shares are approximate.", "A shell's centre is the mean energy of the middle 80% of its filled states, over all its element's atoms, and its marks are the means around their 10% and 90% points. Its count includes its share of the bonds, so a formally empty shell has one too.", "Energies are from the Fermi level, and states are counted down to −17 eV. A shell may have gaps between its marks, so its centre is a mean and needn't be a level. Weight in a distant band can pull a mark far out, and the centre too.", "Densities of states are of both spins, and are converged to about 5%, except beside narrow peaks and in dips. Those at the Fermi level are averaged over about 0.1 eV, so beside a steep edge they take in its tail.", "The rest of the states lies in shells that aren't named, such as most elements' outer s, or in no orbital, as between the atoms. Most metals' empty p shells aren't projected on, so their neighbours' counts and shares take in part of that weight.", "The empty d shell of Ba is projected on for the shares, and not for the counts.", "The d shell of Ba is wide enough to take in part of the neighbours' states, so its weight at the Fermi level can be too high.", "These states are calculated without spin–orbit coupling, which would split Ba 5p."], "caution": "The crystal's structure or ground state is in some doubt; see the notes after the results.", "values": {"filled_shells": {"Ba 5p": {"electrons_per_atom": 6.0, "centre_eV": -13.93, "lower_mark_eV": -14.3, "upper_mark_eV": -13.4}, "Al 3p": {"electrons_per_atom": 2.6, "centre_eV": -2.48, "lower_mark_eV": -8.2, "upper_mark_eV": -0.3}, "Si 3p": {"electrons_per_atom": 3.8, "centre_eV": -1.78, "lower_mark_eV": -4.3, "upper_mark_eV": -0.7}}, "states_at_the_fermi_level_per_eV_per_atom": 0.39, "mean_states_per_eV_per_atom_in_ranges_from_the_fermi_level": {"−1.5 to 0 eV": 0.64, "−0.3 to 0 eV": 0.49, "0 to 0.3 eV": 0.33, "0 to 1.5 eV": 0.56}, "shares_at_the_fermi_level_percent": {"Ba 5d": 62, "Al 3p": 19, "Si 3p": 11, "the rest": 8}, "states_at_the_fermi_level_per_eV_per_atom_of_its_element": {"Ba 5d": 0.56, "Al 3p": 0.26, "Si 3p": 0.15}}, "structure": {"cell": {"a": 4.309, "b": 5.151, "c": 19.964}, "sites": [["Ba", "2a", 0, 0, 0], ["Ba", "4j", 0.5, 0, 0.1845], ["Al", "4i", 0, 0, 0.4348], ["Si", "4j", 0.5, 0, 0.3667]], "relaxed_in": "r²SCAN", "starting_structure": "a measured one from the Crystallography Open Database"}, "ground_state": {"method": "r²SCAN", "program": "our DFT code", "energy_above_hull_meV_per_atom": 0, "magnetic_order": "none"}, "notes_on_the_results": {"notes": ["Within 1.5 eV of the Fermi level the density of states, per eV and atom and averaged over about 0.1 eV, is highest (1.13) at −1.30 eV. It stays above half of that from −2.12 to −0.98 eV. Within 1.5 eV of the Fermi level it is lowest (0.31) at +0.20 eV.", "The remaining notes are on the crystal's structure and ground state.", "Its volume ends 6% larger than in the measured structure from which it began, which is beyond the usual error."]}, "run_times": {"this_property": ["Our DFT code, r²SCAN single point with density of states, 2 runs (7 atoms, 9×9×9 k-mesh, 16×16×16 k-mesh for the density of states): 43 to 48 s each on 16 vCPUs (Intel Xeon).", "Of these, the runs added for the analysis of the shells used 11 vCPU-minutes.", "Of these, the runs added for the analysis of the Fermi level used 13 vCPU-minutes."]}}